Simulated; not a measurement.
{"formula": "Bi2CoSbO8", "space_group": "Cmmm", "property": "altermagnetism and spin splitting", "method": {"name": "r²SCAN+U (U = 2.3 eV on Co)", "program": "dft", "known_error": "Its classing of a given order agreed with a second analysis for all 137 antiferromagnets in our tests, so it is as sure as the calculated order and structure."}, "notes": ["These values belong to the calculated collinear order, which may well not be the real one, and another order would have others.", "The values leave out spin–orbit coupling.", "The remaining notes are on the crystal's structure and ground state.", "r²SCAN+U can choose the wrong magnetic order, or give one to a crystal that really has none."], "caution": "The crystal's structure or ground state is in some doubt; see the notes after the results.", "values": {"is_altermagnet": false, "largest_spin_moment_within_a_sphere_μB": 2.57}, "structure": {"cell": {"a": 6.785, "b": 6.803, "c": 6.682}, "sites": [["Bi", "4k", 0, 0, 0.2446], ["Co", "2b", 0.5, 0, 0], ["Sb", "2c", 0.5, 0, 0.5], ["O", "4g", 0.205, 0, 0], ["O", "4h", 0.2042, 0, 0.5], ["O", "8n", 0, 0.3157, 0.2668]], "relaxed_in": "r²SCAN+U (U = 2.3 eV on Co)", "starting_structure": "a calculated one from the Alexandria database"}, "ground_state": {"method": "r²SCAN+U", "program": "dft", "energy_above_hull_meV_per_atom": 90, "magnetic_order": "antiferromagnetic", "kind_of_order_is_decided_in_this_method": false}, "notes_on_the_results": {"notes": ["In the calculated order, spins are parallel out to 4.80 Å, and opposed in all of the Co–Co pairs at 6.68 Å and in none at 6.78 Å. The real crystal's pattern can be another.", "It isn't an altermagnet, since a translation takes one spin's atoms to the other's, which makes the two spins' bands the same at every k-point. None of the orders that were searched is one.", "The remaining notes are on the crystal's structure and ground state.", "The magnetic order is undecided, since the lowest states are too close to rank with confidence.", "The crystal comes out as a metal with its U, which suits insulators: a U favours moments, and an order of charges or orbitals that would open a gap can be missed."]}}